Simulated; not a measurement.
{"formula": "Sr2ZnRhO5", "space_group": "Cmc2_1", "property": "Bader charges", "method": {"name": "r²SCAN, with Bader's analysis of the density", "program": "our DFT code", "known_error": "In our tests on over 100 crystals, our DFT code's and VASP's mean charges of an element differed by 0.01 e in the median, and by about 0.3 e at most, in perchlorates, where our DFT code's match a calculation with all the electrons."}, "notes": ["Sites are numbered by element in the order of the structure's list, and are given only where an element's atoms differ by 0.05 e or more.", "A Bader charge is not an oxidation state: in a salt it's usually smaller, and in an alloy it also counts how the atoms share the space.", "Our own script averages the atoms' charges, and gives any maximum of the density on a bond between two like atoms of a non-metal or metalloid to those atoms.", "The remaining notes are on the crystal's structure and ground state.", "r²SCAN can choose the wrong magnetic order, or give one to a crystal that really has none."], "caution": "The crystal's structure or ground state is in some doubt; see the notes after the results.", "structure": {"cell": {"a": 3.284, "b": 14.169, "c": 10.078}, "sites": [["Sr", "4a", 0, 0.1096, 0], ["Sr", "4a", 0, 0.1296, 0.3883], ["Zn", "4a", 0, 0.4575, 0.2273], ["Rh", "4a", 0, 0.2156, 0.6728], ["O", "4a", 0, 0.0712, 0.6399], ["O", "4a", 0, 0.2804, 0.0493], ["O", "4a", 0, 0.2997, 0.2965], ["O", "4a", 0, 0.3548, 0.6886], ["O", "4a", 0, 0.499, 0.4036]], "relaxed_in": "r²SCAN", "starting_structure": "a calculated one from the Alexandria database"}, "values": {"mean_charges_e": {"Sr": 1.59, "Zn": 1.25, "Rh": 1.48, "O": -1.18}, "charges_of_unlike_sites_e": {"O1": -1.2, "O2": -1.07, "O3": -1.08, "O4": -1.2, "O5": -1.38}, "mean_basin_volumes_Å3": {"Sr": 15.6, "Zn": 10.4, "Rh": 11.8, "O": 12.8}}, "ground_state": {"method": "r²SCAN", "program": "our DFT code", "energy_above_hull_meV_per_atom": 57, "magnetic_order": "ferromagnetic", "kind_of_order_is_decided_in_this_method": false}, "notes_on_the_results": {"notes": ["The remaining notes are on the crystal's structure and ground state.", "The magnetic order is undecided, since the lowest states are too close to rank with confidence.", "The gap depends on the order: in r²SCAN and on the same k-points, another state, with opposed spins and no net moment, has a gap that is 0.06 eV wider.", "A distortion to a lower symmetry strains the crystal by up to 0.5% and shifts atoms by up to 0.03 Å, which is averaged out in the structure that is given.", "Without a U, the gap in r²SCAN of a compound with moments on an open d shell can be several times too narrow.", "The ground state leaves out spin–orbit coupling, which is strong on Rh, and can change or remove the moments, and with them the order and any gap."]}, "run_times": {"this_property": ["Our DFT code, r²SCAN single point with Bader charges (72 atoms, 80 k-points, spin-polarised): 26 min on 16 vCPUs (AMD EPYC)."]}}